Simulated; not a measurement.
{"series": "the passivants of one N vacancy (at N133, a vacancy of N) in a stack of Al₀.₂₅Ga₀.₇₅N on GaN(0001), by the passivant", "what_changes": "the passivant", "about": "These values are gathered from the members' own records, and the series may have further members that aren't given here. A pair of members is compared in the methods that have both. The methods disagree on it if two put it in opposite orders, each by more than any stated margin, and it's otherwise too close to tell if one is within that margin. Signs are counted likewise. A percentage is null where the mean size is within the margin. Agreement between methods doesn't show that they're right.", "quantities": [{"quantity": "the binding energy against the free atoms or radicals, in eV, with the Fermi level at mid-gap in GaN", "methods_and_checks": ["Plane-wave PAW DFT, with waves that fade out about a cutoff of 510 eV and end at 561, the one k-point (¼, ¼, ¼) and 0.01 eV of Gaussian smearing. The meta-GGA r²SCAN and the screened hybrid HSE06 each relaxed all the atoms, at a fixed lattice. The learned potential PET-MAD proposed the forms. Each defect is in its lowest held charge, and a group such as OH is whole unless a note says otherwise. A layer's band edges are calculated apart, in the same functional on a k-mesh, and lined up by the potential at its inner atoms. They are the bulk material's, and lack a thin layer's confinement, though a monolayer's are those of the lone sheet. A crystal's have r²SCAN's shift from spin–orbit coupling, which nothing else has, and a glass's lie in the tails of its bands. Against 10 measured activation energies of H₂'s reaction with dangling bonds and of the H's loss, with zero-point terms, HSE06 was 0.35 eV off on average (16% of their size). That missed our marks, but beat predicting no change between like cases. The others' mean misses were: HISS 0.36 eV (17%), r²SCAN 0.39 eV (18%). At the Si and Ge of a channel, its barriers counted from H₂ in the gas were on average 0.33 eV too low (21%), and its energies to free an H atom 0.48 eV too high (18%). Some of the measured barriers count from H₂ dissolved in the oxide, which could move that first error by 0.1 eV (6%) either way. Those are all in Si, SiGe, SiC or SiO₂, and no other material's, passivant's or step's energy was checked. r²SCAN's anharmonic X–H stretches were on average 2.6% from 12 measured ones, some of them on free surfaces. That failed our check, as it did no better between like cases than predicting no change. Against 10 measured levels of dangling bonds at Si and SiC under SiO₂, HSE06 was 0.58 eV off on average (28% of the gap). That failed our check, as it did no better between like cases than predicting no change. On Si its +1/0 levels were on average 0.31 eV too low (28%), and its 0/−1 levels 0.13 eV too high (12%). On SiC those of a C adatom over a second-layer C, which may not be the measured centre, were 2.01 eV too high (62%). Against 46 measured levels of main-group defects in bulk crystals, placed in the middle of such stacks' channels, HSE06 gave a value for 43, and was 0.13 eV off on average (7% of the gap). That missed our marks, but beat predicting no change between like cases. Against 24 measured levels of transition metals placed likewise, HSE06 was 0.18 eV off on average (13% of the gap). That passed our check. Against 7 measured valence offsets of heterojunctions, HSE06 was 0.12 eV off on average (23% of their size). That missed our marks, but beat predicting no change between like cases. HSE06's isotropic hyperfine couplings were a median of 22% from 9 measured ones. That missed our marks, but beat predicting no change between like cases."], "members": [{"member": "2 F", "note": "At mid-gap HSE06 has the charge +1 when bare, and +1 with the passivant.", "HSE06": 8.13, "HISS": 8.68, "r²SCAN": 8.7}, {"member": "2 H", "note": "At mid-gap HSE06 has the charge +1 when bare, and +1 with the passivant. In HSE06's charge +3 the passivant has left the defect's own atoms, and bonds to N105.", "HSE06": 4.17, "HISS": 4.41, "r²SCAN": 4.41}, {"member": "Cl", "note": "At mid-gap HSE06 has the charge +1 when bare, and +2 with the passivant.", "HSE06": 2.62, "HISS": 2.97, "r²SCAN": 2.67}, {"member": "F", "note": "At mid-gap HSE06 has the charge +1 when bare, and +2 with the passivant.", "HSE06": 5.01, "HISS": 5.32, "r²SCAN": 5.15}, {"member": "H", "note": "At mid-gap HSE06 has the charge +1 when bare, and +2 with the passivant. In HSE06's charge +2 the passivant is beyond a covalent bond's length from every atom of the stack.", "HSE06": 2.13, "HISS": 2.28, "r²SCAN": 2.08}, {"member": "O", "note": "At mid-gap HSE06 has the charge +1 when bare, and +1 with the passivant.", "HSE06": 7.86, "HISS": 8.15, "r²SCAN": 8.19}], "agreement": {"margin": 0.05, "all methods": {"on_each_member's_sign": {"agree": 6, "disagree": 0}, "on_each_pair's_order": {"agree": 15, "disagree": 0}}, "HISS against HSE06": {"on_each_member's_sign": {"agree": 6, "disagree": 0}, "on_each_pair's_order": {"agree": 15, "disagree": 0}, "mean_difference": 0.315, "mean_absolute_difference_as_percent_of_the_mean_size": 6.3, "mean_absolute_difference_in_changes_between_members_as_percent_of_their_mean_size": 5.0}, "r²SCAN against HSE06": {"on_each_member's_sign": {"agree": 6, "disagree": 0}, "on_each_pair's_order": {"agree": 15, "disagree": 0}, "mean_difference": 0.213, "mean_absolute_difference_as_percent_of_the_mean_size": 4.6, "mean_absolute_difference_in_changes_between_members_as_percent_of_their_mean_size": 8.7}}}, {"quantity": "the energy that passivation takes up, in eV, with atoms exchanged with their elements and the Fermi level at mid-gap in GaN", "methods_and_checks": ["Plane-wave PAW DFT, with waves that fade out about a cutoff of 510 eV and end at 561, the one k-point (¼, ¼, ¼) and 0.01 eV of Gaussian smearing. The meta-GGA r²SCAN and the screened hybrid HSE06 each relaxed all the atoms, at a fixed lattice. The learned potential PET-MAD proposed the forms. Each defect is in its lowest held charge, and a group such as OH is whole unless a note says otherwise. A layer's band edges are calculated apart, in the same functional on a k-mesh, and lined up by the potential at its inner atoms. They are the bulk material's, and lack a thin layer's confinement, though a monolayer's are those of the lone sheet. A crystal's have r²SCAN's shift from spin–orbit coupling, which nothing else has, and a glass's lie in the tails of its bands. Against 10 measured activation energies of H₂'s reaction with dangling bonds and of the H's loss, with zero-point terms, HSE06 was 0.35 eV off on average (16% of their size). That missed our marks, but beat predicting no change between like cases. The others' mean misses were: HISS 0.36 eV (17%), r²SCAN 0.39 eV (18%). At the Si and Ge of a channel, its barriers counted from H₂ in the gas were on average 0.33 eV too low (21%), and its energies to free an H atom 0.48 eV too high (18%). Some of the measured barriers count from H₂ dissolved in the oxide, which could move that first error by 0.1 eV (6%) either way. Those are all in Si, SiGe, SiC or SiO₂, and no other material's, passivant's or step's energy was checked. r²SCAN's anharmonic X–H stretches were on average 2.6% from 12 measured ones, some of them on free surfaces. That failed our check, as it did no better between like cases than predicting no change. Against 10 measured levels of dangling bonds at Si and SiC under SiO₂, HSE06 was 0.58 eV off on average (28% of the gap). That failed our check, as it did no better between like cases than predicting no change. On Si its +1/0 levels were on average 0.31 eV too low (28%), and its 0/−1 levels 0.13 eV too high (12%). On SiC those of a C adatom over a second-layer C, which may not be the measured centre, were 2.01 eV too high (62%). Against 46 measured levels of main-group defects in bulk crystals, placed in the middle of such stacks' channels, HSE06 gave a value for 43, and was 0.13 eV off on average (7% of the gap). That missed our marks, but beat predicting no change between like cases. Against 24 measured levels of transition metals placed likewise, HSE06 was 0.18 eV off on average (13% of the gap). That passed our check. Against 7 measured valence offsets of heterojunctions, HSE06 was 0.12 eV off on average (23% of their size). That missed our marks, but beat predicting no change between like cases. HSE06's isotropic hyperfine couplings were a median of 22% from 9 measured ones. That missed our marks, but beat predicting no change between like cases."], "members": [{"member": "2 F", "note": "At mid-gap HSE06 has the charge +1 when bare, and +1 with the passivant.", "HSE06": -6.57, "HISS": -7.38, "r²SCAN": -6.99}, {"member": "2 H", "note": "At mid-gap HSE06 has the charge +1 when bare, and +1 with the passivant. In HSE06's charge +3 the passivant has left the defect's own atoms, and bonds to N105.", "HSE06": 0.36, "HISS": 0.12, "r²SCAN": 0.25}, {"member": "Cl", "note": "At mid-gap HSE06 has the charge +1 when bare, and +2 with the passivant.", "HSE06": -1.31, "HISS": -1.77, "r²SCAN": -1.38}, {"member": "F", "note": "At mid-gap HSE06 has the charge +1 when bare, and +2 with the passivant.", "HSE06": -4.23, "HISS": -4.68, "r²SCAN": -4.29}, {"member": "H", "note": "At mid-gap HSE06 has the charge +1 when bare, and +2 with the passivant. In HSE06's charge +2 the passivant is beyond a covalent bond's length from every atom of the stack.", "HSE06": 0.13, "HISS": -0.02, "r²SCAN": 0.26}, {"member": "O", "note": "At mid-gap HSE06 has the charge +1 when bare, and +1 with the passivant.", "HSE06": -5.14, "HISS": -5.62, "r²SCAN": -5.36}], "agreement": {"margin": 0.05, "all methods": {"on_each_member's_sign": {"agree": 5, "disagree": 0, "too_close_to_tell": 1}, "on_each_pair's_order": {"agree": 14, "disagree": 0, "too_close_to_tell": 1}}, "HISS against HSE06": {"on_each_member's_sign": {"agree": 5, "disagree": 0, "too_close_to_tell": 1}, "on_each_pair's_order": {"agree": 15, "disagree": 0}, "mean_difference": -0.432, "mean_absolute_difference_as_percent_of_the_mean_size": 14.6, "mean_absolute_difference_in_changes_between_members_as_percent_of_their_mean_size": 7.5}, "r²SCAN against HSE06": {"on_each_member's_sign": {"agree": 6, "disagree": 0}, "on_each_pair's_order": {"agree": 14, "disagree": 0, "too_close_to_tell": 1}, "mean_difference": -0.125, "mean_absolute_difference_as_percent_of_the_mean_size": 5.7, "mean_absolute_difference_in_changes_between_members_as_percent_of_their_mean_size": 6.1}}}, {"quantity": "the level +2/+1 with the passivant, in eV over the valence edge of GaN", "methods_and_checks": ["Plane-wave PAW DFT, with waves that fade out about a cutoff of 510 eV and end at 561, the one k-point (¼, ¼, ¼) and 0.01 eV of Gaussian smearing. The meta-GGA r²SCAN and the screened hybrid HSE06 each relaxed all the atoms, at a fixed lattice. The learned potential PET-MAD proposed the forms. Each defect is in its lowest held charge, and a group such as OH is whole unless a note says otherwise. A layer's band edges are calculated apart, in the same functional on a k-mesh, and lined up by the potential at its inner atoms. They are the bulk material's, and lack a thin layer's confinement, though a monolayer's are those of the lone sheet. A crystal's have r²SCAN's shift from spin–orbit coupling, which nothing else has, and a glass's lie in the tails of its bands. Against 10 measured activation energies of H₂'s reaction with dangling bonds and of the H's loss, with zero-point terms, HSE06 was 0.35 eV off on average (16% of their size). That missed our marks, but beat predicting no change between like cases. The others' mean misses were: HISS 0.36 eV (17%), r²SCAN 0.39 eV (18%). At the Si and Ge of a channel, its barriers counted from H₂ in the gas were on average 0.33 eV too low (21%), and its energies to free an H atom 0.48 eV too high (18%). Some of the measured barriers count from H₂ dissolved in the oxide, which could move that first error by 0.1 eV (6%) either way. Those are all in Si, SiGe, SiC or SiO₂, and no other material's, passivant's or step's energy was checked. r²SCAN's anharmonic X–H stretches were on average 2.6% from 12 measured ones, some of them on free surfaces. That failed our check, as it did no better between like cases than predicting no change. Against 10 measured levels of dangling bonds at Si and SiC under SiO₂, HSE06 was 0.58 eV off on average (28% of the gap). That failed our check, as it did no better between like cases than predicting no change. On Si its +1/0 levels were on average 0.31 eV too low (28%), and its 0/−1 levels 0.13 eV too high (12%). On SiC those of a C adatom over a second-layer C, which may not be the measured centre, were 2.01 eV too high (62%). Against 46 measured levels of main-group defects in bulk crystals, placed in the middle of such stacks' channels, HSE06 gave a value for 43, and was 0.13 eV off on average (7% of the gap). That missed our marks, but beat predicting no change between like cases. Against 24 measured levels of transition metals placed likewise, HSE06 was 0.18 eV off on average (13% of the gap). That passed our check. Against 7 measured valence offsets of heterojunctions, HSE06 was 0.12 eV off on average (23% of their size). That missed our marks, but beat predicting no change between like cases. HSE06's isotropic hyperfine couplings were a median of 22% from 9 measured ones. That missed our marks, but beat predicting no change between like cases."], "members": [{"member": "2 H", "note": "In HSE06 these two charges are never the lowest together. In HSE06's charge +3 the passivant has left the defect's own atoms, and bonds to N105.", "HSE06": -0.17, "HISS": 0.13, "TASK": -0.85, "r²SCAN": -0.78}, {"member": "F", "note": "In HSE06 these two charges are never the lowest together.", "HSE06": 2.9, "HISS": 3.38, "TASK": 2.73, "r²SCAN": 2.29}, {"member": "H", "note": "In HSE06 these two charges are never the lowest together. In HSE06's charge +2 the passivant is beyond a covalent bond's length from every atom of the stack.", "HSE06": 2.53, "HISS": 3.01, "TASK": 2.14, "r²SCAN": 1.88}], "agreement": {"margin": 0.05, "HISS against HSE06": {"on_each_member's_sign": {"agree": 2, "disagree": 1}, "on_each_pair's_order": {"agree": 3, "disagree": 0}, "mean_difference": 0.42, "mean_absolute_difference_as_percent_of_the_mean_size": 22.5, "mean_absolute_difference_in_changes_between_members_as_percent_of_their_mean_size": 5.9}, "TASK against HSE06": {"on_each_member's_sign": {"agree": 3, "disagree": 0}, "on_each_pair's_order": {"agree": 3, "disagree": 0}, "mean_difference": -0.413, "mean_absolute_difference_as_percent_of_the_mean_size": 22.1, "mean_absolute_difference_in_changes_between_members_as_percent_of_their_mean_size": 16.6}, "r²SCAN against HSE06": {"on_each_member's_sign": {"agree": 3, "disagree": 0}, "on_each_pair's_order": {"agree": 3, "disagree": 0}, "mean_difference": -0.623, "mean_absolute_difference_as_percent_of_the_mean_size": 33.4, "mean_absolute_difference_in_changes_between_members_as_percent_of_their_mean_size": 1.3}}}, {"quantity": "the level +1/0 with the passivant, in eV over the valence edge of GaN", "methods_and_checks": ["Plane-wave PAW DFT, with waves that fade out about a cutoff of 510 eV and end at 561, the one k-point (¼, ¼, ¼) and 0.01 eV of Gaussian smearing. The meta-GGA r²SCAN and the screened hybrid HSE06 each relaxed all the atoms, at a fixed lattice. The learned potential PET-MAD proposed the forms. Each defect is in its lowest held charge, and a group such as OH is whole unless a note says otherwise. A layer's band edges are calculated apart, in the same functional on a k-mesh, and lined up by the potential at its inner atoms. They are the bulk material's, and lack a thin layer's confinement, though a monolayer's are those of the lone sheet. A crystal's have r²SCAN's shift from spin–orbit coupling, which nothing else has, and a glass's lie in the tails of its bands. Against 10 measured activation energies of H₂'s reaction with dangling bonds and of the H's loss, with zero-point terms, HSE06 was 0.35 eV off on average (16% of their size). That missed our marks, but beat predicting no change between like cases. The others' mean misses were: HISS 0.36 eV (17%), r²SCAN 0.39 eV (18%). At the Si and Ge of a channel, its barriers counted from H₂ in the gas were on average 0.33 eV too low (21%), and its energies to free an H atom 0.48 eV too high (18%). Some of the measured barriers count from H₂ dissolved in the oxide, which could move that first error by 0.1 eV (6%) either way. Those are all in Si, SiGe, SiC or SiO₂, and no other material's, passivant's or step's energy was checked. r²SCAN's anharmonic X–H stretches were on average 2.6% from 12 measured ones, some of them on free surfaces. That failed our check, as it did no better between like cases than predicting no change. Against 10 measured levels of dangling bonds at Si and SiC under SiO₂, HSE06 was 0.58 eV off on average (28% of the gap). That failed our check, as it did no better between like cases than predicting no change. On Si its +1/0 levels were on average 0.31 eV too low (28%), and its 0/−1 levels 0.13 eV too high (12%). On SiC those of a C adatom over a second-layer C, which may not be the measured centre, were 2.01 eV too high (62%). Against 46 measured levels of main-group defects in bulk crystals, placed in the middle of such stacks' channels, HSE06 gave a value for 43, and was 0.13 eV off on average (7% of the gap). That missed our marks, but beat predicting no change between like cases. Against 24 measured levels of transition metals placed likewise, HSE06 was 0.18 eV off on average (13% of the gap). That passed our check. Against 7 measured valence offsets of heterojunctions, HSE06 was 0.12 eV off on average (23% of their size). That missed our marks, but beat predicting no change between like cases. HSE06's isotropic hyperfine couplings were a median of 22% from 9 measured ones. That missed our marks, but beat predicting no change between like cases."], "members": [{"member": "2 H", "note": "In HSE06 these two charges are never the lowest together. In HSE06's charge +3 the passivant has left the defect's own atoms, and bonds to N105.", "HSE06": 3.37, "HISS": 3.9, "TASK": 3.09, "r²SCAN": 2.74}, {"member": "F", "note": "In HSE06 these two charges are never the lowest together.", "HSE06": 2.45, "HISS": 2.94, "TASK": 2.14, "r²SCAN": 1.88}, {"member": "H", "note": "In HSE06 these two charges are never the lowest together. In HSE06's charge +2 the passivant is beyond a covalent bond's length from every atom of the stack.", "HSE06": 2.05, "HISS": 2.52, "TASK": 1.6, "r²SCAN": 1.48}], "agreement": {"margin": 0.05, "HISS against HSE06": {"on_each_member's_sign": {"agree": 3, "disagree": 0}, "on_each_pair's_order": {"agree": 3, "disagree": 0}, "mean_difference": 0.497, "mean_absolute_difference_as_percent_of_the_mean_size": 18.9, "mean_absolute_difference_in_changes_between_members_as_percent_of_their_mean_size": 4.5}, "TASK against HSE06": {"on_each_member's_sign": {"agree": 3, "disagree": 0}, "on_each_pair's_order": {"agree": 3, "disagree": 0}, "mean_difference": -0.347, "mean_absolute_difference_as_percent_of_the_mean_size": 13.2, "mean_absolute_difference_in_changes_between_members_as_percent_of_their_mean_size": 12.9}, "r²SCAN against HSE06": {"on_each_member's_sign": {"agree": 3, "disagree": 0}, "on_each_pair's_order": {"agree": 3, "disagree": 0}, "mean_difference": -0.59, "mean_absolute_difference_as_percent_of_the_mean_size": 22.5, "mean_absolute_difference_in_changes_between_members_as_percent_of_their_mean_size": 4.5}}}, {"quantity": "the level +2/0 with the passivant, in eV over the valence edge of GaN", "methods_and_checks": ["Plane-wave PAW DFT, with waves that fade out about a cutoff of 510 eV and end at 561, the one k-point (¼, ¼, ¼) and 0.01 eV of Gaussian smearing. The meta-GGA r²SCAN and the screened hybrid HSE06 each relaxed all the atoms, at a fixed lattice. The learned potential PET-MAD proposed the forms. Each defect is in its lowest held charge, and a group such as OH is whole unless a note says otherwise. A layer's band edges are calculated apart, in the same functional on a k-mesh, and lined up by the potential at its inner atoms. They are the bulk material's, and lack a thin layer's confinement, though a monolayer's are those of the lone sheet. A crystal's have r²SCAN's shift from spin–orbit coupling, which nothing else has, and a glass's lie in the tails of its bands. Against 10 measured activation energies of H₂'s reaction with dangling bonds and of the H's loss, with zero-point terms, HSE06 was 0.35 eV off on average (16% of their size). That missed our marks, but beat predicting no change between like cases. The others' mean misses were: HISS 0.36 eV (17%), r²SCAN 0.39 eV (18%). At the Si and Ge of a channel, its barriers counted from H₂ in the gas were on average 0.33 eV too low (21%), and its energies to free an H atom 0.48 eV too high (18%). Some of the measured barriers count from H₂ dissolved in the oxide, which could move that first error by 0.1 eV (6%) either way. Those are all in Si, SiGe, SiC or SiO₂, and no other material's, passivant's or step's energy was checked. r²SCAN's anharmonic X–H stretches were on average 2.6% from 12 measured ones, some of them on free surfaces. That failed our check, as it did no better between like cases than predicting no change. Against 10 measured levels of dangling bonds at Si and SiC under SiO₂, HSE06 was 0.58 eV off on average (28% of the gap). That failed our check, as it did no better between like cases than predicting no change. On Si its +1/0 levels were on average 0.31 eV too low (28%), and its 0/−1 levels 0.13 eV too high (12%). On SiC those of a C adatom over a second-layer C, which may not be the measured centre, were 2.01 eV too high (62%). Against 46 measured levels of main-group defects in bulk crystals, placed in the middle of such stacks' channels, HSE06 gave a value for 43, and was 0.13 eV off on average (7% of the gap). That missed our marks, but beat predicting no change between like cases. Against 24 measured levels of transition metals placed likewise, HSE06 was 0.18 eV off on average (13% of the gap). That passed our check. Against 7 measured valence offsets of heterojunctions, HSE06 was 0.12 eV off on average (23% of their size). That missed our marks, but beat predicting no change between like cases. HSE06's isotropic hyperfine couplings were a median of 22% from 9 measured ones. That missed our marks, but beat predicting no change between like cases."], "members": [{"member": "F", "HSE06": 2.68, "HISS": 3.16, "TASK": 2.43, "r²SCAN": 2.09}, {"member": "H", "note": "In HSE06's charge +2 the passivant is beyond a covalent bond's length from every atom of the stack.", "HSE06": 2.29, "HISS": 2.76, "TASK": 1.87, "r²SCAN": 1.68}], "agreement": {"margin": 0.05, "HISS against HSE06": {"on_each_member's_sign": {"agree": 2, "disagree": 0}, "on_each_pair's_order": {"agree": 1, "disagree": 0}, "mean_difference": 0.475, "mean_absolute_difference_as_percent_of_the_mean_size": 19.1, "mean_absolute_difference_in_changes_between_members_as_percent_of_their_mean_size": 2.6}, "TASK against HSE06": {"on_each_member's_sign": {"agree": 2, "disagree": 0}, "on_each_pair's_order": {"agree": 1, "disagree": 0}, "mean_difference": -0.335, "mean_absolute_difference_as_percent_of_the_mean_size": 13.5, "mean_absolute_difference_in_changes_between_members_as_percent_of_their_mean_size": 43.6}, "r²SCAN against HSE06": {"on_each_member's_sign": {"agree": 2, "disagree": 0}, "on_each_pair's_order": {"agree": 1, "disagree": 0}, "mean_difference": -0.6, "mean_absolute_difference_as_percent_of_the_mean_size": 24.1, "mean_absolute_difference_in_changes_between_members_as_percent_of_their_mean_size": 5.1}}}]}